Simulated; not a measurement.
{"formula": "Fe2GeO4", "space_group": "Fd-3m", "property": "relaxed structure and ground state", "method": {"name": "BLYP", "program": "dft", "in_general": "The crystal is relaxed with density functional theory in a plane-wave PAW code, using BLYP, a GGA functional, with spin. DFT starts from a learned potential's guess (PET-MAD or PET-OMat) where that lies near the starting structure, and from the starting structure too where the guess goes far. A few collinear magnetic orders are tried wherever a moment survives, and the relaxation keeps the starting symmetry unless such an order lowers it. All this is at 0 K, for perfectly ordered crystals, without zero-point energy, spin–orbit coupling, a Hubbard U or long-range dispersion forces.", "caveats": ["The ground state's runs didn't search the filling of the open d or f shell, so a state of lower energy, perhaps with a gap, may have been missed."]}, "caution": "Some of these results are doubtful; see the notes after them.", "values": {"volume_Å3_per_atom": 11.13, "density_g_per_cm3": 5.29, "formation_energy_eV_per_atom": -1.305, "band_gap_eV": 0.0, "magnetic_order": "ferromagnetic", "net_spin_moment_μB_per_formula_unit": 8.0, "largest_atomic_spin_moment_μB": 3.42}, "structure": {"origin_choice": 2, "cell": {"a": 8.543}, "sites": [["Fe", "16c", 0, 0, 0], ["Ge", "8b", 0.375, 0.375, 0.375], ["O", "32e", 0.252, 0.252, 0.252]], "relaxed_in": "BLYP", "starting_structure": "a measured one from the Crystallography Open Database", "before_relaxation": {"space_group": "Fd-3m", "origin_choice": 2, "cell": {"a": 8.413}, "sites": [["Fe", "16c", 0, 0, 0], ["Ge", "8b", 0.375, 0.375, 0.375], ["O", "32e", 0.2534, 0.2534, 0.2534]]}}, "measured": ["Measured at an unlisted temperature: a = 8.413 Å (Welch et al., Mineralogical Magazine, 2001; COD 9009520). The relaxed volume is 4.7% larger. In the measured cell, the relaxed fractional coordinates put every atom within 0.02 Å of its measured place."], "notes_on_the_results": {"notes": ["Relaxed Fe₂GeO₄: space group Fd-3m, 14 atoms in the primitive cell, 11.13 Å³ per atom, 5.29 g/cm³", "Neighbours: Fe has 6 O at 2.15 Å [FeO₆ octahedron]. Ge has 4 O at 1.82 Å [GeO₄ tetrahedron]. O has 1 Ge at 1.82 Å and 3 Fe at 2.15 Å. The shortest Fe–Fe distance is 3.02 Å, Fe–Ge 3.54 Å and Ge–Ge 3.70 Å.", "Formation energy: −1.305 eV per atom, from ferromagnetic bcc Fe (space group Im-3m), Ge (space group Fd-3m) and O₂ molecules.", "Magnetism: ferromagnetic, with a net moment of 8.00 μB per formula unit (μ₀M = 1.196 T). The moments within atomic spheres, whose radii are about 0.4 of each atom's shortest bond and so grow with it, are Fe 3.42, O 0.16 μB.", "This is the lowest state found from 14 collinear starts. On the structure relaxed from parallel spins, rougher runs with fewer k-points give the states these energies in meV per Fe, by the share of Fe–Fe pairs that are opposed: parallel, 0; 1/4 at 3.02 Å and half at 5.23 Å, +42; 1/3 at 3.02 Å and 2/3 at 5.23 Å, +58; 2/3 at 3.02 Å and 1/3 at 5.23 Å, +99. With each relaxed and with the full k-points, the best other state lies 4.5 meV per Fe higher. The list leaves out further states, from +127 up.", "The Fe ions lie on a symmetry axis with their d level partly filled. Uniform strains that split it led to no clearly lower state, but no run started from a Jahn–Teller distortion that alternates from ion to ion. So BLYP could have missed a gap that needs such a distortion, or an order of the orbitals or charges.", "Band gap (BLYP): none, so it is a metal. The density of states at the Fermi level, averaged over about 0.1 eV, is 0.58 per eV per atom. Its spin polarisation is 99%, in favour of the minority spin. It isn't a half-metal: the majority spin has a gap of 0.83 eV, but the Fermi level lies 0.09 eV above it."]}, "run_times": {"this_calculation": ["BLYP single point, 19 runs: from 8 s (14 atoms, 5×5×5 k-mesh, light settings) to 27 s (28 atoms, 64 k-points, spin-polarised, light settings) on 4 vCPUs (Intel Xeon), summing to 4.1 min.", "BLYP single point (28 atoms, 256 k-points, spin-polarised): 15 s on 16 vCPUs (AMD EPYC).", "BLYP relaxation, 3 runs (spin-polarised): from 11 s (14 atoms, 7×7×7 k-mesh, 7 steps) to 22 s (28 atoms, 108 k-points, 11 steps) on 16 vCPUs (AMD EPYC), summing to 45 s.", "BLYP relaxation (14 atoms, 6×6×6 k-mesh, 8 steps): 12 s on 4 vCPUs (Intel Xeon).", "BLYP single point with band energies (14 atoms, 8×8×8 k-mesh, bands at 68 k-points, spin-polarised): 9 s on 16 vCPUs (Intel Xeon).", "BLYP single point with band energies (14 atoms, 8×8×8 k-mesh, bands at 2 k-points, spin-polarised): 8 s on 4 vCPUs (Intel Xeon).", "Together these used 36 vCPU-minutes."]}}